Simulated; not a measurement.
{"formula": "NH4ScAs2O7", "space_group": "P2_1/c", "property": "Bader charges", "method": {"name": "r²SCAN, with Bader's analysis of the density", "program": "our DFT code", "known_error": "In our tests on over 100 crystals, our DFT code's and VASP's mean charges of an element differed by 0.01 e in the median, and by about 0.3 e at most, in perchlorates, where our DFT code's match a calculation with all the electrons."}, "notes": ["Sites are numbered by element in the order of the structure's list, and are given only where an element's atoms differ by 0.05 e or more.", "A Bader charge is not an oxidation state: in a salt it's usually smaller, and in an alloy it also counts how the atoms share the space.", "Our own script averages the atoms' charges, and gives any maximum of the density on a bond between two like atoms of a non-metal or metalloid to those atoms.", "The remaining notes are on the crystal's structure and ground state.", "The gap in r²SCAN is typically 20 to 30% too narrow, by our tests."], "caution": "The crystal's structure or ground state is in some doubt; see the notes after the results.", "structure": {"cell": {"a": 7.826, "b": 10.795, "c": 8.851, "beta": 107.8}, "sites": [["N", "4e", 0.1793, 0.1552, 0.0542], ["H", "4e", 0.1075, 0.1221, 0.1264], ["H", "4e", 0.0989, 0.2122, -0.0314], ["H", "4e", 0.2113, 0.08, -0.0023], ["H", "4e", 0.2967, 0.1964, 0.1214], ["Sc", "4e", 0.238, 0.6055, 0.2591], ["As", "4e", 0.1321, 0.5937, 0.8298], ["As", "4e", 0.4411, 0.6332, 0.6915], ["O", "4e", 0.0054, 0.5153, 0.2749], ["O", "4e", 0.0822, 0.7315, 0.741], ["O", "4e", 0.1467, 0.5964, 0.019], ["O", "4e", 0.306, 0.6121, 0.5075], ["O", "4e", 0.3435, 0.5493, 0.8156], ["O", "4e", 0.3582, 0.0691, 0.776], ["O", "4e", 0.4591, 0.7199, 0.2565]], "relaxed_in": "r²SCAN", "starting_structure": "a measured one from the Crystallography Open Database"}, "values": {"mean_charges_e": {"N": -1.18, "H": 0.51, "Sc": 2.21, "As": 2.86, "O": -1.25}, "charges_of_unlike_sites_e": {"O1": -1.26, "O2": -1.26, "O3": -1.25, "O4": -1.27, "O5": -1.21, "O6": -1.26, "O7": -1.26}, "mean_basin_volumes_Å3": {"N": 16.0, "H": 2.6, "Sc": 8.4, "As": 7.9, "O": 17.0}}, "ground_state": {"method": "r²SCAN", "program": "our DFT code", "energy_above_hull_meV_per_atom": 20, "magnetic_order": "none"}, "notes_on_the_results": {"notes": ["The basins leave out 5% of the cell, where the density is under 0.001 electrons per bohr³.", "The remaining notes are on the crystal's structure and ground state.", "Learned potentials relaxed some other structures of this formula and put them higher, and DFT didn't calculate them, so one may still be lower."]}, "run_times": {"this_property": ["Our DFT code, r²SCAN single point with Bader charges (60 atoms, 60 k-points): 35 s on 16 vCPUs (AMD EPYC)."]}}